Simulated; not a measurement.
{"formula": "Ba5Bi2OTe", "space_group": "P4/mmm", "property": "refractive index and optical absorption", "method": {"name": "r²SCAN with spin–orbit coupling, by independent particles, with the shift that would give HSE06's gap without the coupling, and without excitons, local fields or phonons", "program": "dft", "known_error": "In our tests it missed 15 measured gaps of compounds of Tl, Pb or Bi by 0.4 eV on average, mostly too low, and eight refractive indices were 4% too high."}, "notes": ["Each transition is smeared by 0.1 eV, which limits how well an onset is placed.", "The remaining notes are on the crystal's structure and ground state.", "The ground state's two gaps alone don't show whether spin–orbit coupling has inverted the bands.", "Without spin–orbit coupling, the gap in r²SCAN+rVV10 of a compound of Pb, Bi or Po can be far wider than the real one, as it is in PbTe and Bi₂Te₃.", "With spin–orbit coupling a gap in r²SCAN+rVV10 is usually too narrow, unless the bands are inverted, so it needn't be nearer the real one than the gap without."], "structure": {"cell": {"a": 5.224, "c": 12.808}, "sites": [["Ba", "1a", 0, 0, 0], ["Ba", "2e", 0, 0.5, 0.5], ["Ba", "2h", 0.5, 0.5, 0.2615], ["Bi", "2g", 0, 0, 0.2948], ["O", "1d", 0.5, 0.5, 0.5], ["Te", "1c", 0.5, 0.5, 0]], "relaxed_in": "r²SCAN+rVV10", "starting_structure": "a calculated one from the Alexandria database"}, "values": {"refractive_index_at_long_wavelengths": 3.02, "electronic_permittivity": 9.11, "refractive_index_at_589_nm": 2.95, "refractive_index_at_589_nm_by_polarisation": {"across c": 2.9, "along c": 3.04}, "birefringence_at_long_wavelengths": 0.185, "birefringence_at_589_nm": 0.14, "abbe_number": null, "onset_of_direct_absorption_at_1_per_μm_eV": 0.57, "onset_above_band_gap_eV": 0.12, "onset_of_direct_absorption_at_10_per_μm_eV": 1.57, "direct_absorption_at_589_nm_per_μm": 21, "efficiency_of_an_ideal_solar_cell_0.5_μm_thick_by_direct_absorption_percent": 10.9}, "ground_state": {"method": "r²SCAN+rVV10", "program": "dft", "energy_above_hull_meV_per_atom": 32, "magnetic_order": "none"}, "notes_on_the_results": {"notes": ["Every transition is moved up by 0.20 eV, which without the coupling would make the least direct gap 0.96 eV, as in HSE06. The coupling narrows r²SCAN's least direct gap by 0.52 eV, to 0.24 eV, which the shift makes 0.44 eV. It narrows r²SCAN's band gap by 0.52 eV, and the same change turns the 0.96 eV in HSE06 into 0.44 eV.", "Some polarisation reaches 1 per μm at 0.49 eV, and at 1.16 eV all of them do, a spread of 0.67 eV. By axis, it is first reached at 0.49 eV across c and 1.16 eV along c.", "Up to 7 eV, the mean ε₂, smoothed, has peaks of 5.8 at 2.1 eV and 7.8 at 4.4 eV.", "Light of 589 nm lies above the direct gap, so the index there is the real part of a complex one, which we haven't tested and which can change fast with the wavelength. The mean index doesn't rise from 656 nm to 486, where it is 3.13 and 2.71, so it has no Abbe number.", "Sunlight (AM1.5G) offers 66.8 mA/cm² above the band gap of 0.44 eV, of which a film 500 nm thick on a mirror, with no reflection at its front, absorbs 61.8. With only the radiative loss of a perfect absorber with that gap, a film's efficiency would be 10.9%.", "Without the coupling, by the same functional and shift, absorption would reach 1 per μm at 1.03 eV, which is 0.07 eV above its band gap of 0.96 eV; the spread between polarisations would be 0.63 eV; at 589 nm the absorption would be 20 per μm and the index 3.33; a film's efficiency would be 28.6%."]}, "run_times": {"this_property": ["r²SCAN single point, 2 runs (9 atoms): 10 s (32 k-points) and 13 s (100 k-points) on 4 vCPUs (AMD EPYC).", "r²SCAN single point with band energies, 4 runs (9 atoms, 72 k-points): from 13 s (bands at 6 k-points) to 31 s (bands at 55 k-points) on 4 vCPUs (AMD EPYC), summing to 73 s.", "HSE06 single point with band energies (9 atoms, 75 k-points, bands at 3 k-points): 27 s on 16 vCPUs (AMD EPYC).", "r²SCAN+SOC single point with band energies (9 atoms, 75 k-points, with a search for the band edges over many further k-points): 9 s on 16 vCPUs (AMD EPYC).", "r²SCAN+SOC ground state and band symmetries (9 atoms, 72 k-points): 79 s on 16 vCPUs (AMD EPYC).", "r²SCAN+SOC single point with independent-particle optics (9 atoms, 128 k-points, 3,456-point k-mesh for the optics, 168 empty bands): 29 min on 32 vCPUs (AMD EPYC).", "r²SCAN single point with independent-particle optics (9 atoms, 128 k-points, 3,456-point k-mesh for the optics, 84 empty bands): 3.4 min on 16 vCPUs (AMD EPYC).", "r²SCAN single point with independent-particle optics (9 atoms, 100 k-points, 84 empty bands): 9.0 min on 4 vCPUs (AMD EPYC).", "Together these used 17 vCPU-hours."]}}